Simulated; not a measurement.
{"material": "amorphous C₅₈H₂₃Si₁₃N₆ at 2.253 g/cm³", "nominal_atomic_percent": {"C": 58.0, "H": 23.0, "N": 6.0, "Si": 13.0}, "how_its_cells_were_made": "Learned potentials (NEPs) cooled 6 melts of about 118 atoms (starting temperature 4000 K) at 8.8 to 140 K/ps, at the stated density. Of several coolings of each, the amorphous one of lowest energy was annealed by the learned potential PET-MAD. The amorphous ones were 5 from NEP89. VASP, in r²SCAN+rVV10 without spin, then relaxed each glass's atoms at 0 K. Springs hindered gas molecules from forming while it was hot. The density is an input. So fast a quench leaves far more dangling bonds than a real film has, and the composition may really crystallise or unmix.", "remarks": ["Some of these results are doubtful; see the notes after them."], "cell": "Number 2 of 5. One cell's values scatter about the glass's.", "atoms_in_the_cell": {"C": 69, "H": 27, "N": 7, "Si": 16}, "structure": {"method": "A learned potential's quench, last relaxed in r²SCAN+rVV10 by our DFT code.", "cubic_cell_side_angstrom": 10.113, "positions_angstrom": {"C": [[0.53, 9.51, 5.45], [5.47, 2.55, 6.45], [7.29, 7.41, 3.35], [4.81, 9.26, 0.07], [0.36, 5.02, 2.34], [9.35, 4.16, 1.8], [2.8, 8.63, 1.25], [7.32, 7.09, 1.97], [5.1, 3.7, 9.82], [0.46, 5.87, 8.75], [7.7, 6.48, 4.37], [8.04, 1.45, 7.79], [0.6, 9.81, 4.06], [5.91, 2.42, 5.09], [1.69, 5.5, 4.45], [0.72, 9.48, 7.8], [8.37, 4.13, 4.96], [1.76, 9.21, 3.53], [3.12, 2.49, 4.22], [7.67, 6.91, 5.77], [8.0, 0.44, 8.7], [8.07, 5.49, 0.11], [0.85, 8.98, 0.08], [1.13, 4.54, 3.4], [8.1, 4.82, 2.48], [5.91, 1.08, 4.51], [0.3, 0.08, 6.63], [9.12, 2.19, 7.28], [9.56, 9.86, 1.89], [9.11, 3.63, 7.47], [0.53, 6.39, 1.82], [0.08, 1.57, 6.6], [2.73, 8.94, 4.55], [7.8, 5.93, 1.51], [2.13, 8.29, 10.11], [7.1, 9.84, 1.2], [8.53, 9.99, 0.87], [8.84, 4.17, 0.33], [5.77, 4.01, 8.64], [4.15, 8.94, 1.25], [6.96, 8.06, 6.09], [4.05, 9.15, 8.87], [3.95, 2.83, 0.16], [3.3, 1.92, 7.51], [6.22, 0.87, 3.16], [8.95, 1.4, 3.63], [6.7, 9.97, 8.9], [1.88, 8.43, 7.65], [5.83, 0.02, 5.42], [2.79, 8.62, 8.88], [0.6, 9.25, 1.42], [4.62, 1.54, 6.93], [6.85, 8.72, 3.67], [8.29, 6.07, 6.84], [4.67, 9.17, 7.45], [1.81, 8.99, 2.16], [3.57, 3.15, 1.62], [6.5, 8.94, 5.06], [6.68, 9.78, 2.68], [3.01, 3.45, 7.52], [1.09, 5.72, 5.67], [8.1, 5.16, 3.96], [0.19, 9.62, 9.15], [6.2, 9.71, 0.14], [3.49, 6.3, 7.46], [5.81, 3.77, 7.19], [9.66, 0.3, 3.22], [5.02, 0.23, 6.61], [9.01, 10.09, 9.61]], "H": [[1.02, 2.1, 6.74], [1.16, 6.95, 2.5], [1.09, 1.98, 2.27], [3.08, 1.43, 8.46], [4.64, 9.11, 2.2], [8.15, 3.31, 0.26], [2.6, 2.61, 5.17], [6.99, 7.82, 1.25], [6.84, 2.92, 4.84], [0.88, 2.34, 0.11], [5.99, 0.55, 8.46], [6.21, 1.73, 2.49], [9.72, 6.94, 1.66], [9.49, 3.14, 2.14], [2.07, 3.63, 6.99], [3.45, 1.45, 4.1], [2.6, 1.42, 6.84], [4.08, 1.77, 10.06], [7.28, 4.09, 2.33], [0.82, 8.48, 5.62], [7.06, 1.87, 7.61], [3.79, 6.45, 8.49], [8.76, 8.0, 8.85], [5.47, 3.95, 3.07], [4.31, 2.61, 2.2], [8.23, 1.79, 2.93], [2.79, 9.75, 5.27]], "N": [[3.42, 7.82, 4.92], [3.85, 6.21, 2.58], [5.36, 4.76, 0.62], [4.33, 5.03, 5.11], [6.29, 7.01, 8.8], [1.1, 2.95, 9.45], [2.72, 5.21, 0.13]], "Si": [[6.33, 8.34, 7.84], [1.59, 6.51, 7.38], [4.16, 4.75, 6.8], [3.41, 6.19, 4.14], [2.62, 3.71, 9.34], [1.46, 6.37, 0.15], [10.0, 4.08, 9.04], [8.73, 6.56, 8.67], [3.5, 7.98, 6.68], [2.07, 2.96, 2.78], [6.35, 5.54, 9.51], [7.53, 4.38, 6.74], [4.64, 3.59, 4.23], [9.66, 4.9, 6.12], [9.5, 2.58, 4.86], [3.88, 5.03, 1.45]]}}, "density": {"method": "It's an input.", "g_per_cm3": 2.25}, "pressure": {"method": "The static pressure at that density, in r²SCAN+rVV10 by our DFT code.", "known_error": "It was within 1.5 GPa of VASP's in 19 films. It depends on the quench, and isn't a prediction of a deposited film's stress.", "gpa": 2.4}, "thermal_conductivity": {"method": "Calculated by the harmonic theory of Allen and Feldman, in r²SCAN+rVV10 without spin, by our plane-wave PAW DFT code. That relaxed the cell's atoms again at its volume, to 0.003 eV/Å, and found its force constants by perturbation theory, at 500 eV and the k-point (¼, ¼, ¼). They were interpolated to 4×4×4 wavevectors. The long-ranged forces of the Born charges are left out in this cell, where the filled and empty levels at that k-point, which may be a defect's, lie within 0.5 eV, and the levels there are smeared by 0.05 eV. A mode's diffusivity sums its couplings to the others by the heat flux, and we gave that sum's delta function a Gaussian's standard deviation of 2.2 meV, which is four spacings of the lower half of the modes. The modes have Bose–Einstein statistics, and the structure is frozen at every temperature. Anharmonicity, the long free paths of sound waves, any electrons' heat and a film's interfaces are left out.", "known_error": "It failed its check, and can read far too low. For 17 films of silicon nitride, silicon and carbon at room temperature, it gave a median 0.7 of the measured value, and 0.4 to 1.0 for eight in ten. It told them apart no better than one constant does. Hydrogenated silicon came out at a third of the measured value, and a bulk diamond-like carbon at under a tenth. Three carbon films read 0.8 to 1.5 at room temperature, and 0.4 to 0.9 at 100 K.", "cautions": ["Some of these results are doubtful; see the notes after them."], "at_300_k_w_per_m_k": 1.15, "along_x_y_and_z_at_300_k_w_per_m_k": [1.04, 0.823, 1.59], "by_temperature_w_per_m_k": {"100 K": 0.411, "150 K": 0.655, "200 K": 0.857, "250 K": 1.02, "300 K": 1.15, "400 K": 1.34, "500 K": 1.46, "600 K": 1.53}, "notes_on_the_results": {"cautions": ["In this cell, halving or doubling the Gaussian changes the value at 100 K by 12%."]}}, "notes_on_the_results": {"remarks": ["1 of the 6 melts ended with crystallites or stacked layers, and is left out."]}, "run_times": ["r²SCAN+rVV10 relaxation, perturbation theory and Allen–Feldman sums in our DFT code (119 atoms): 539 s on 16 vCPUs (AMD EPYC)."]}